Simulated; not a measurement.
{"formula": "LaPd2Zn", "space_group": "Pnma", "property": "Bader charges", "method": {"name": "r²SCAN, with Bader's analysis of the density", "program": "our DFT code", "known_error": "In our tests on over 100 crystals, our DFT code's and VASP's mean charges of an element differed by 0.01 e in the median, and by about 0.3 e at most, in perchlorates, where our DFT code's match a calculation with all the electrons."}, "notes": ["A Bader charge is not an oxidation state: in a salt it's usually smaller, and in an alloy it also counts how the atoms share the space.", "Our own script averages the atoms' charges, and gives any maximum of the density on a bond between two like atoms of a non-metal or metalloid to those atoms.", "Electrons between the atoms, as in an electride, count as an atom's unless the density has a maximum there."], "caution": "The crystal's structure or ground state is in some doubt; see the notes after the results.", "structure": {"cell": {"a": 7.51, "b": 7.118, "c": 5.834}, "sites": [["La", "4c", 0.031, 0.25, 0.1446], ["Pd", "8d", 0.1772, 0.0521, 0.5874], ["Zn", "4c", 0.3812, 0.25, 0.8495]], "relaxed_in": "r²SCAN", "starting_structure": "a calculated one from the Alexandria database"}, "values": {"mean_charges_e": {"La": 1.5, "Pd": -0.81, "Zn": 0.12}, "mean_basin_volumes_Å3": {"La": 21.4, "Pd": 21.3, "Zn": 13.9}}, "ground_state": {"method": "r²SCAN", "program": "our DFT code", "energy_above_hull_meV_per_atom": 15, "magnetic_order": "none"}, "notes_on_the_results": {"notes": ["The remaining notes are on the crystal's structure and ground state.", "Another structure of this formula, one from Alexandria in space group R-3m, lies 6 meV per atom below the crystal."]}, "run_times": {"this_property": ["Our DFT code, r²SCAN single point with Bader charges (16 atoms, 300 k-points): 31 s on 16 vCPUs (Intel Xeon)."]}}